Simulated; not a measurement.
{"material": "amorphous Si₅₇B₃₃Al₁₀ oxynitride with 16% N", "nominal_atomic_percent": {"Al": 3.77, "B": 12.44, "N": 9.97, "O": 52.34, "Si": 21.49}, "how_its_cells_were_made": "The learned potential PET-MAD-S 1.6 cooled 6 melts of about 100 atoms (starting temperature 4000 to 4400 K) at 110 to 120 K/ps, with its pressure corrected to DFT's, to 45% of their starting temperature, and then to 300 K in a few ps. VASP, in r²SCAN+rVV10 without spin, then relaxed each glass's atoms and volume at 0 K. Springs kept the hot anions from pairing. So fast a quench leaves more disorder than a real glass has, and the composition may really crystallise or unmix.", "caution": "Some of these results are doubtful; see the notes after them.", "cell": "Number 1 of 6. One cell's values scatter about the glass's.", "atoms_in_the_cell": {"Al": 4, "B": 12, "N": 10, "O": 51, "Si": 21}, "structure": {"method": "A learned potential's quench, last relaxed in r²SCAN+rVV10 by our DFT code.", "cubic_cell_side_angstrom": 11.205, "positions_angstrom": {"Al": [[3.37, 8.08, 8.75], [8.48, 0.78, 2.86], [0.98, 9.21, 7.85], [6.22, 10.32, 0.86]], "B": [[5.62, 7.64, 7.31], [0.02, 3.36, 6.16], [2.18, 7.24, 2.03], [4.53, 6.94, 2.73], [10.16, 9.98, 9.06], [6.66, 7.54, 1.61], [3.84, 9.87, 10.72], [10.26, 7.21, 7.18], [0.18, 1.08, 2.93], [5.37, 4.53, 5.18], [4.33, 2.67, 0.55], [6.15, 10.12, 6.91]], "N": [[2.32, 6.57, 5.96], [0.22, 2.12, 6.39], [4.3, 7.42, 4.09], [7.53, 2.32, 3.27], [0.22, 10.32, 9.14], [4.45, 6.95, 7.81], [5.46, 8.89, 6.48], [1.53, 7.46, 3.3], [4.52, 4.67, 6.13], [9.28, 6.68, 6.2]], "O": [[10.52, 6.39, 8.22], [10.45, 8.82, 4.42], [0.54, 5.23, 10.06], [5.03, 2.97, 10.6], [7.25, 10.61, 10.72], [10.43, 7.96, 1.96], [1.28, 1.55, 2.24], [6.8, 0.39, 1.99], [0.4, 3.44, 0.63], [9.97, 11.03, 5.98], [11.03, 4.62, 5.94], [2.55, 9.16, 4.99], [7.79, 7.02, 0.99], [10.73, 7.69, 10.5], [3.45, 6.76, 1.9], [8.49, 0.94, 8.95], [7.29, 3.36, 9.03], [7.73, 2.36, 11.13], [6.19, 4.4, 4.2], [5.77, 6.66, 2.22], [0.96, 1.12, 10.85], [2.55, 10.29, 10.38], [6.92, 7.54, 4.71], [8.74, 4.32, 4.81], [0.5, 0.55, 4.16], [4.56, 10.58, 0.4], [8.94, 9.63, 9.01], [9.49, 5.08, 0.22], [4.26, 8.76, 10.06], [6.45, 8.84, 1.66], [2.77, 9.39, 7.62], [1.56, 7.54, 0.84], [0.31, 9.9, 0.56], [3.72, 0.14, 5.77], [9.96, 3.11, 9.75], [10.85, 8.42, 7.1], [1.6, 7.62, 8.94], [6.24, 0.03, 6.11], [1.21, 10.78, 6.52], [6.9, 7.15, 7.33], [6.57, 10.23, 8.21], [5.35, 9.9, 4.07], [8.34, 9.15, 6.09], [6.81, 4.83, 0.05], [5.12, 1.3, 3.94], [10.13, 1.15, 2.43], [8.08, 4.84, 2.39], [8.53, 10.57, 3.84], [10.44, 6.18, 3.87], [2.97, 2.62, 0.53], [5.08, 2.5, 1.69]], "Si": [[0.31, 6.71, 9.46], [2.63, 7.55, 4.65], [9.83, 5.46, 5.17], [1.43, 2.2, 0.77], [8.5, 2.4, 9.65], [6.59, 3.42, 10.53], [8.06, 5.44, 0.9], [2.71, 10.19, 6.17], [1.06, 10.75, 10.6], [0.12, 8.29, 0.68], [11.01, 7.65, 3.45], [3.71, 6.02, 6.6], [7.69, 10.73, 9.24], [7.86, 7.6, 6.07], [5.12, 0.06, 4.94], [0.16, 0.61, 5.73], [6.07, 1.7, 2.68], [7.7, 3.93, 3.64], [5.52, 8.44, 4.76], [9.34, 9.88, 5.02], [10.67, 4.2, 10.76]]}}, "density": {"method": "The volume that VASP's r²SCAN+rVV10 gave after the learned potential's quench.", "known_error": "It was 4% from the measured density (root mean square) in 45 oxide glasses and dense films.", "g_per_cm3": 2.11}, "thermal_conductivity": {"method": "Calculated by the harmonic theory of Allen and Feldman, in r²SCAN+rVV10 without spin, by our plane-wave PAW DFT code. That relaxed the cell's atoms again at its volume, to 0.003 eV/Å, and found its force constants by perturbation theory, at 500 eV and Γ. They were interpolated to 4×4×4 wavevectors, with the long-ranged forces of the Born charges. A mode's diffusivity sums its couplings to the others by the heat flux, and we gave that sum's delta function a Gaussian's standard deviation of 1.7 meV, which is four spacings of the lower half of the modes. The modes have Bose–Einstein statistics, and the structure is frozen at every temperature. Anharmonicity, the long free paths of sound waves, any electrons' heat and a film's interfaces are left out.", "known_error": "It usually reads low, and it failed its check on films. For about 55 bulk oxide glasses at room temperature, it gave a median 0.8 of the measured value, and 0.65 to 1.1 for eight in ten. About a quarter of those were measured as diffusivities, which we multiplied by our own heat capacities. For 19 oxide and nitride films the median was 0.8 too, but that range was 0.5 to 1.6, and it predicted the changes between one laboratory's films no better than assuming none. In–Zn and In–Ga–Zn oxides read 0.45 to 0.75, and no oxide of Hf or Zr could be checked. Other temperatures are nearly unchecked, and the cold values can be much lower still, as Si₃N₄'s was at 100 K.", "at_300_k_w_per_m_k": 0.69, "along_x_y_and_z_at_300_k_w_per_m_k": [0.864, 0.629, 0.577], "by_temperature_w_per_m_k": {"100 K": 0.321, "150 K": 0.458, "200 K": 0.558, "250 K": 0.633, "300 K": 0.69, "400 K": 0.77, "500 K": 0.821, "600 K": 0.855}}, "dielectric_response": {"method": "Perturbation theory in r²SCAN+rVV10 by our DFT code, on a shifted 2×2×2 mesh, with the ions' part from the harmonic modes at Γ. One soft mode can dominate that part in a cell.", "known_error": "These weren't themselves checked against measurements. In 356 oxide cells both constants were a median 2% above those of a method in VASP, whose static constant erred by about 25% against measured oxides. That one was 1.6 to 1.8 times too high for five of nine films with much La or Zr, and only 0.4 to 0.6 of the four highest measured constants, those of Nb₂O₅, SrTa₂O₆, LaLuO₃ and a bismuth borate.", "electronic_dielectric_constant": 2.29, "static_dielectric_constant": 4.09, "mean_born_charges_e": {"Al": 2.71, "B": 2.03, "N": -1.84, "O": -1.61, "Si": 3.12}}, "notes_on_the_results": {"caution": ["In this cell, as last relaxed in r²SCAN+rVV10 by our DFT code, boron has only two neighbours within 2 Å at 3 of 12 sites. The learned potential's fast quench often leaves such atoms, which a real glass needn't have. In r²SCAN+rVV10, cells with them typically have a harmonic mode at 1,800 to 2,100 cm⁻¹, which cells without them lack."]}, "run_times": ["r²SCAN+rVV10 relaxation, perturbation theory with a field and Allen–Feldman sums in our DFT code (98 atoms): 323 s on 16 vCPUs (AMD EPYC)."]}